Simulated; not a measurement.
{"formula": "TiNiPtIn", "space_group": "F-43m", "property": "orbital make-up of the electronic states", "method": {"name": "r²SCAN, with Löwdin's projections of the states", "program": "our DFT code", "known_error": "In our tests on 61 crystals, our DFT code and VASP agreed within 0.05 eV on a centre and 1 point on a share nine times in ten, but another choice of orbitals often changes a share by 10 to 60% of itself, and typically moves a centre by 0.1 eV, or by 0.3 for an early metal's d and 0.7 for a metal's p."}, "notes": ["Our DFT code projects the states on free atoms' orbitals, made orthogonal by Löwdin's method, and our own script averages over energy, so counts and shares are approximate.", "A shell's centre is the mean energy of the middle 80% of its filled states, over all its element's atoms, and its marks are the means around their 10% and 90% points. Its count includes its share of the bonds, so a formally empty shell has one too.", "Energies are from the Fermi level, and states are counted down to −12 eV, or −17 for Ti 3d, In 5s and In 5p. A shell may have gaps between its marks, so its centre is a mean and needn't be a level. Weight in a distant band can pull a mark far out, and the centre too.", "Densities of states are of both spins, and are converged to about 5%, except beside narrow peaks and in dips. Those at the Fermi level are averaged over about 0.1 eV, so beside a steep edge they take in its tail.", "The rest of the states lies in shells that aren't named, such as most elements' outer s, or in no orbital, as between the atoms. Most metals' empty p shells aren't projected on, so their neighbours' counts and shares take in part of that weight.", "These states are calculated without spin–orbit coupling, which would split In 5p and Pt 5d."], "structure": {"cell": {"a": 6.272}, "sites": [["Ti", "4a", 0, 0, 0], ["Ni", "4c", 0.25, 0.25, 0.25], ["Pt", "4d", 0.75, 0.75, 0.75], ["In", "4b", 0.5, 0.5, 0.5]], "relaxed_in": "r²SCAN", "starting_structure": "a calculated one from the Open Quantum Materials Database"}, "values": {"filled_shells": {"Ti 3d": {"electrons_per_atom": 2.8, "centre_eV": -2.46, "lower_mark_eV": -5.4, "upper_mark_eV": -0.3}, "Ni 3d": {"electrons_per_atom": 8.9, "centre_eV": -1.76, "lower_mark_eV": -2.9, "upper_mark_eV": -0.6}, "Pt 5d": {"electrons_per_atom": 8.9, "centre_eV": -4.15, "lower_mark_eV": -5.4, "upper_mark_eV": -2.2}, "In 5s": {"electrons_per_atom": 1.2, "centre_eV": -7.06, "lower_mark_eV": -9.0, "upper_mark_eV": -2.6}, "In 5p": {"electrons_per_atom": 2.6, "centre_eV": -3.84, "lower_mark_eV": -6.6, "upper_mark_eV": -0.9}}, "states_at_the_fermi_level_per_eV_per_atom": 0.82, "mean_states_per_eV_per_atom_in_ranges_from_the_fermi_level": {"−1.5 to 0 eV": 0.65, "−0.3 to 0 eV": 0.72, "0 to 0.3 eV": 0.84, "0 to 1.5 eV": 1.04}, "shares_at_the_fermi_level_percent": {"Ti 3d": 42, "Ni 3d": 30, "Pt 5d": 11, "In 5p": 10, "In 5s": 1, "the rest": 6}, "states_at_the_fermi_level_per_eV_per_atom_of_its_element": {"Ti 3d": 1.38, "Ni 3d": 0.97, "Pt 5d": 0.37, "In 5s": 0.032, "In 5p": 0.34}}, "ground_state": {"method": "r²SCAN", "program": "our DFT code", "energy_above_hull_meV_per_atom": 103, "magnetic_order": "none"}, "notes_on_the_results": {"notes": ["Within 1.5 eV of the Fermi level the density of states, per eV and atom and averaged over about 0.1 eV, is highest (2.30) at +1.15 eV. It stays above half of that from +0.93 to +1.43 eV. Within 1.5 eV of the Fermi level it is lowest (0.14) at −1.05 eV."]}, "run_times": {"this_property": ["Our DFT code, r²SCAN single point with density of states (4 atoms, 10×10×10 k-mesh, 18×18×18 k-mesh for the density of states): 16 s on 4 vCPUs (AMD EPYC)."]}}